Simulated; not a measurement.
{"formula": "VB", "space_group": "Pnma", "property": "Bader charges", "method": {"name": "r²SCAN, with Bader's analysis of the density", "program": "our DFT code", "known_error": "In our tests on over 100 crystals, our DFT code's and VASP's mean charges of an element differed by 0.01 e in the median, and by about 0.3 e at most, in perchlorates, where our DFT code's match a calculation with all the electrons."}, "notes": ["A Bader charge is not an oxidation state: in a salt it's usually smaller, and in an alloy it also counts how the atoms share the space.", "Our own script averages the atoms' charges, and gives any maximum of the density on a bond between two like atoms of a non-metal or metalloid to those atoms.", "Electrons between the atoms, as in an electride, count as an atom's unless the density has a maximum there."], "values": {"mean_charges_e": {"V": 1.1, "B": -1.1}, "mean_basin_volumes_Å3": {"V": 8.9, "B": 9.1}}, "structure": {"cell": {"a": 5.647, "b": 2.967, "c": 4.294}, "sites": [["V", "4c", 0.1727, 0.25, 0.12], ["B", "4c", 0.0342, 0.25, 0.608]], "relaxed_in": "r²SCAN", "starting_structure": "a calculated one from the Alexandria database"}, "ground_state": {"method": "r²SCAN", "program": "our DFT code", "energy_above_hull_meV_per_atom": 9, "magnetic_order": "none"}, "notes_on_the_results": {"notes": ["The remaining notes are on the crystal's structure and ground state.", "The crystal lies 9 meV per atom above another structure of this formula, a measured one (COD 2107291) in space group Cmcm."]}, "run_times": {"this_property": ["Our DFT code, r²SCAN single point with Bader charges (8 atoms, 1,152 k-points): 26 s on 4 vCPUs (AMD EPYC)."]}}